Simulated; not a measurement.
{"formula": "C10H16Br4Se", "space_group": "C2/c", "property": "band gap", "method": {"name": "HSE06, without phonons or spin–orbit coupling, but for the values that name the coupling", "program": "dft", "known_error": ""}, "notes": ["Coordinates of k are in the reciprocal axes of the conventional cell."], "values": {"band_gap_eV": 3.83, "gap_type": "indirect", "valence_top_at": "Γ", "conduction_bottom_at": "zone-boundary point k = (1, 0, 0)", "least_direct_gap_eV": 3.86, "least_direct_gap_at": "Γ", "band_gap_with_spin_orbit_eV": 3.75}, "structure": {"cell": {"a": 20.796, "b": 6.012, "c": 15.152, "beta": 132.64}, "sites": [["C", "8f", 0.0546, 0.0056, 0.2159], ["C", "8f", 0.0979, 0.215, 0.2957], ["C", "8f", 0.1263, 0.1098, 0.7303], ["C", "8f", 0.1806, 0.0823, 0.246], ["C", "8f", 0.1892, 0.2243, 0.3374], ["H", "8f", -0.0006, 0.0465, 0.1221], ["H", "8f", 0.0585, 0.3586, 0.2401], ["H", "8f", 0.1024, 0.2123, 0.3717], ["H", "8f", 0.1445, 0.1708, 0.161], ["H", "8f", 0.1661, 0.2175, 0.8091], ["H", "8f", 0.2101, 0.3942, 0.3428], ["H", "8f", 0.2377, 0.1493, 0.4262], ["H", "8f", 0.2431, 0.027, 0.2773], ["Se", "4e", 0, 0.7926, 0.25], ["Br", "8f", 0.0801, 0.3087, 0.5958], ["Br", "8f", 0.1419, 0.236, 0.9708]], "relaxed_in": "r²SCAN+rVV10", "starting_structure": "a measured one from the Crystallography Open Database"}, "ground_state": {"method": "r²SCAN+rVV10", "program": "dft", "energy_above_hull_meV_per_atom": 65, "band_gap_eV": 3.11, "magnetic_order": "none"}, "notes_on_the_results": {"notes": ["The gap with spin–orbit coupling is HSE06's, less the 0.08 eV that the coupling takes from the gap in r²SCAN on this structure."]}, "run_times": {"this_property": ["HSE06 single point with band energies (62 atoms, 12 k-points, bands at 5 k-points): 39 s on 32 vCPUs (Intel Xeon).", "r²SCAN single point, 2 runs (62 atoms): 7 s (24 k-points) and 14 s (72 k-points) on 16 vCPUs (AMD EPYC).", "r²SCAN single point with band energies, 2 runs (62 atoms, 24 k-points): 14 s (bands at 29 k-points) and 22 s (bands at 59 k-points) on 16 vCPUs.", "r²SCAN+SOC single point with band energies (62 atoms, 24 k-points, with a search for the band edges over many further k-points): 25 s on 16 vCPUs (AMD EPYC).", "Together these used 43 vCPU-minutes.", "Of these, the runs added for a study of the band edges with spin–orbit coupling (methods run: r²SCAN, r²SCAN+SOC) used 22 vCPU-minutes.", "A calculation may also rest on runs that weren't added for it."]}}